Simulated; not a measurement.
{"formula": "IrCu2Zn", "space_group": "I-4m2", "property": "optical response and colour of a metal", "method": {"name": "r²SCAN", "program": "dft", "known_error": "In our tests on 21 metals, its reflectance near 633 nm missed the measured one by 4 percentage points in the median, but by 19 to 28 in copper, TiN and AuAl₂, and in an earlier test by 38 in VN."}, "notes": ["The spectrum is that of independent particles, without local fields or spin–orbit coupling. The free electrons' damping isn't calculated, but taken as 0.1 eV. The transitions between bands are smeared by 0.1 eV, and their lifetimes, which would smooth peaks and dips, are left out.", "A reflectance is a flat surface's at normal incidence, and the colour is that of its mirror reflection in daylight. They and ε are means over polarisations. The film is free-standing and has that mean ε, and the sunlight is AM1.5G. The sphere is far smaller than the wavelength, and a value for a range is a mean over photon energy.", "r²SCAN puts the filled d bands of Cu too high, so any transitions from them begin too low, in a true metal by some tenths of an eV.", "The lowest plasmon is taken as the first energy at which ε₁ rises through zero with an ε₂ under 2, or under 5 if that zero is sharp. The strongest peak of energy loss can lie far higher. Over 8 eV ε₁ often grazes zero, so the plasmon can be many eV wide, and another zero could have counted. Its energy hasn't been tested against measurement."], "caution": "The crystal's structure or ground state is in some doubt; see the notes after the results.", "structure": {"cell": {"a": 3.786, "c": 7.078}, "sites": [["Ir", "2a", 0, 0, 0], ["Cu", "2b", 0, 0, 0.5], ["Cu", "2c", 0, 0.5, 0.25], ["Zn", "2d", 0, 0.5, 0.75]], "relaxed_in": "r²SCAN", "starting_structure": "a calculated one from the Alexandria database"}, "values": {"unscreened_plasma_energy_of_free_electrons_eV": 5.5, "least_unscreened_plasma_energy_over_polarisations_eV": 5.39, "polarisation_of_plasmon_and_onset": "none, as they are those of the mean ε", "lowest_plasmon_eV": 15.99, "interband_onset_eV": null, "reflectance_percent": {"450 nm": 56, "550 nm": 56, "633 nm": 61, "650 nm": 60}, "permittivity_at_633_nm": {"ε1": -5.6, "ε2": 22}, "interband_ε2": {"0.5 eV": 40, "0.75 eV": 34, "1 eV": 37, "1.25 eV": 31, "1.5 eV": 22, "2 eV": 21, "3 eV": 13, "5 eV": 5.5}, "plasmonic_quality_−ε1/ε2_at_633_nm": 0.25, "colour_CIELAB": {"L*": 80, "a*": 3, "b*": 2, "C*": 3}, "sunlight_absorbed_by_an_opaque_piece_percent": 38, "daylight_through_a_10_nm_film_percent": 24, "width_of_hyperbolic_range_eV": 0.0, "absorption_of_a_small_sphere_in_water_um2_per_um3": {"400 to 700 nm": 16, "700 to 1350 nm": 5.0}, "mean_interband_ε2_from_800_to_2500_nm": 33}, "ground_state": {"method": "r²SCAN", "program": "dft", "energy_above_hull_meV_per_atom": 70, "magnetic_order": "none"}, "notes_on_the_results": {"notes": ["The free electrons' plasma energy is 5.50 eV (5.4 across c and 5.7 along c). The mean ε₁ first rises through zero at 5.13 eV, but with an ε₂ of 5.5 that is too damped to count as a plasmon. The lowest zero that is sharp, or has little loss, is the plasmon at 15.99 eV.", "Up to 8 eV, the mean ε₂ of the transitions between bands has a local peak of 6.8 at 5.6 eV. It is already over 1 at 0.3 eV, the lowest energy that is looked at, so no onset is given. A clear window, in which it stays under 1 just above the plasmon, is looked for only where the plasmon lies under 5 eV.", "Between 0.5 and 5 eV, a small sphere of it in water absorbs with its most prominent peak at 4.96 eV, where its cross-section for each volume is 76 μm² per μm³ and ε is −0.84 + 5.7i for the polarisation that absorbs most. The sphere's plasmon needs ε₁ near −3.5 and a small ε₂.", "From 5.95 eV to 6.90 eV, ε₁ is negative for one polarisation and positive for another, and that is the widest of several such stretches. But to count as hyperbolic it has to be larger in size than ε₂ in both, and no such range is 0.05 eV wide. Within that stretch it comes nearest at 6.78 eV, where ε is 0.48 + 5.7i across c and −0.42 + 5.3i along c.", "The remaining notes are on the crystal's structure and ground state.", "Another structure of this formula, one from Alexandria in space group P4/mmm, lies 54 meV per atom below the crystal."]}, "run_times": {"this_property": ["r²SCAN single point with independent-particle optics (4 atoms, 1,152 k-points, 288-point k-mesh for the optics, 57 bands, k·p interpolation between the k-points): 40 s on 4 vCPUs (Intel Xeon)."]}}